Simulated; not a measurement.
{"formula": "HfTiN", "space_group": "Cmmm", "property": "surface energy and work function", "of": {"face": "(1 0 0)", "termination": "Ti, with Hf2N2 at 1.39 Å beneath it as cut"}, "method": {"name": "r²SCAN on a slab", "program": "dft", "known_error": "In our r²SCAN tests, work functions were 0.2 eV too low on average and up to 0.7 (37 faces of 16 crystals), and five elements' mean surface energies within 21% of measurement; compounds' are untested."}, "notes": ["The surface stress is rough: in our test on one face of a metal, it went from 0.8 to 1.9 N/m with the mesh and the thickness.", "The cut breaks 33.8 Hf–Ti (3.06 Å), 8.5 Hf–Hf (3.56 Å) and 8.5 Ti–N (2.11 Å) bonds per nm², for the two new faces together.", "The slab is bare and stoichiometric. A learned potential (PET-OMat) chose its cut and starting positions, from which r²SCAN relaxed it. A reconstruction may have been missed, and no other thickness was tried.", "The values leave out spin–orbit coupling."], "structure": {"cell": {"a": 7.005, "b": 7.522, "c": 3.144}, "sites": [["Hf", "4i", 0, 0.2916, 0], ["Ti", "4h", 0.1986, 0, 0.5], ["N", "2a", 0, 0, 0], ["N", "2c", 0.5, 0, 0.5]], "relaxed_in": "r²SCAN", "starting_structure": "a calculated one from the Open Quantum Materials Database", "slab": {"atoms": 24, "thickness_A": 14.0, "surface_cell": {"a": 3.14, "b": 7.52, "gamma": 90.0}}}, "values": {"surface_energy_J_per_m2": 2.22, "work_function_eV": 3.62, "tensile_surface_stress_averaged_over_directions_N_per_m": 1.2, "outer_atoms_move_out_from_slab_middle_A": {"Ti": -0.14}}, "ground_state": {"method": "r²SCAN", "program": "dft", "energy_above_hull_meV_per_atom": 19, "magnetic_order": "none"}, "run_times": {"this_property": ["The learned potential PET-OMat, first guess at the structure, which DFT may not use (6 atoms): 15 s on 4 vCPUs (AMD EPYC).", "The learned potential PET-OMat, screening and relaxations of candidate slabs, 3 runs (at most 112 atoms): from 31 s (1 face) to 2.6 min (13 faces) on 16 vCPUs (AMD EPYC), summing to 3.8 min.", "r²SCAN relaxation in a fixed cell, 6 runs (cell with vacuum): from 23 s (24 atoms, 60 k-points, 5 steps) to 2.4 min (36 atoms, 48 k-points, 7 steps) on 16 vCPUs, summing to 7.9 min.", "r²SCAN relaxation in a fixed cell (48 atoms, 36 k-points, cell with vacuum, 6 steps): 7 s on one H100 GPU.", "r²SCAN single point, 3 runs: from 40 s (6 atoms, 2,736 k-points) to 4.0 min (24 atoms, 144 k-points, cell with vacuum) on 4 vCPUs, summing to 5.8 min.", "r²SCAN single point, 9 runs: from 16 s (6 atoms, 2,592 k-points) to 2.5 min (36 atoms, 108 k-points, cell with vacuum) on 16 vCPUs, summing to 10 min.", "r²SCAN single point (48 atoms, 72 k-points, cell with vacuum): 6 s on one H100 GPU.", "Together these used 6.2 vCPU-hours and 13 s of an H100.", "These runs were for 7 cuts of its faces together."]}}